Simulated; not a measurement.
{"formula": "Sn2O(SO4)", "space_group": "P-42_1c", "property": "dielectric response", "method": {"name": "r²SCAN perturbation theory, at 0 K", "program": "dft", "known_error": "In our tests against measurements, in r²SCAN, electronic permittivities of main-group and closed-shell compounds were typically 4% too high (65 crystals), and static ones under 20 were 4% off (85, mostly measured at room temperature)."}, "notes": ["The indices and the reflectance, at normal incidence, hold well below the gap and above the vibrations, and the polarisability is by Clausius and Mossotti's relation. A single permittivity is a mean over directions, and the single index and the reflectance follow from the mean electronic permittivity. The principal indices are listed lowest first, and the birefringence is their spread.", "Tensors have x along a and y in the plane of a and b, and a Born tensor is that of the atom at its site's listed position, with a row for each direction of the field. An element's sites are numbered in the structure's order.", "The listed frequencies are harmonic, at Γ and transverse, with each degenerate set given once. Stability away from Γ wasn't calculated.", "The static permittivity is for a cell that keeps its shape, so it leaves out any part from a piezoelectric strain.", "The values leave out spin–orbit coupling.", "The remaining notes are on the crystal's structure and ground state.", "The gap in r²SCAN is typically 20 to 30% too narrow, by our tests."], "caution": "The crystal's structure or ground state is in some doubt; see the notes after the results.", "structure": {"cell": {"a": 10.979, "c": 8.974}, "sites": [["Sn", "8e", 0.005, 0.1618, 0.1337], ["Sn", "8e", 0.0154, 0.2896, 0.757], ["S", "8e", 0.2072, 0.7925, 0.5078], ["O", "8e", 0.0169, 0.1266, 0.8881], ["O", "8e", 0.102, 0.8322, 0.5989], ["O", "8e", 0.1521, 0.321, 0.438], ["O", "8e", 0.1583, 0.7151, 0.0055], ["O", "8e", 0.1653, 0.1871, 0.65]], "relaxed_in": "r²SCAN", "starting_structure": "a calculated one from the Materials Project"}, "values": {"static_permittivity": 16.7, "electronic_permittivity": 3.51, "ionic_permittivity": 13.2, "refractive_index": 1.87, "principal_refractive_indices": [1.871, 1.871, 1.881], "birefringence": 0.01, "reflectance_below_the_gap": 0.093, "electronic_polarisability_Å3_per_formula_unit": 14.7, "static_permittivity_tensor": [[17.3, 0, 0], [0, 17.3, 0], [0, 0, 15.7]], "electronic_permittivity_tensor": [[3.5, 0, 0], [0, 3.5, 0], [0, 0, 3.54]], "born_charges_e": [{"site": "Sn1", "mean": 2.78, "tensor": [[2.95, -0.3, 0.13], [-0.19, 2.63, 0.32], [0.02, 0.19, 2.77]]}, {"site": "Sn2", "mean": 3.03, "tensor": [[3.34, 0.32, 0.36], [0.11, 2.54, -0.39], [0.14, 0.07, 3.2]]}, {"site": "S", "mean": 4.28, "tensor": [[4.14, -0.95, -0.5], [-0.64, 3.98, -0.9], [-0.62, 0.34, 4.73]]}, {"site": "O1", "mean": -2.33, "tensor": [[-2.09, 0.06, 0.21], [0.11, -2.64, 0.27], [-0.04, 0.51, -2.24]]}, {"site": "O2", "mean": -1.95, "tensor": [[-2.39, -0.05, 1.35], [0.1, -1.26, -0.04], [1.32, -0.15, -2.2]]}, {"site": "O3", "mean": -1.8, "tensor": [[-1.16, -0.07, 0.03], [0.03, -2.5, 0.69], [-0.21, 0.69, -1.73]]}, {"site": "O4", "mean": -1.88, "tensor": [[-3.05, 0.59, 0.05], [0.87, -1.28, 0.04], [-0.1, 0.03, -1.31]]}, {"site": "O5", "mean": -2.14, "tensor": [[-1.84, 0.23, 1.47], [-0.03, -1.35, 0.34], [1.08, 0.13, -3.22]]}], "infrared_active_frequencies_cm-1": [46, 52, 55, 62, 63, 70, 71, 83, 86, 91, 93, 95, 99, 100, 106, 112, 114, 118, 122, 123, 126, 129, 130, 140, 146, 171, 175, 176, 179, 181, 188, 218, 248, 256, 298, 307, 352, 398, 401, 412, 416, 425, 433, 456, 464, 468, 486, 491, 500, 581, 581, 588, 599, 600, 605, 619, 625, 629, 962, 965, 969, 1019, 1027, 1038, 1086, 1088, 1089, 1117, 1143, 1162], "permittivity_that_each_adds": [2.08, 0.02, 0.69, 0.0, 0.04, 0.09, 0.0, 0.23, 0.91, 0.07, 0.83, 1.12, 0.11, 1.7, 1.07, 0.98, 0.0, 0.28, 0.09, 0.45, 0.05, 0.02, 0.0, 0.01, 0.26, 0.02, 0.01, 0.04, 0.03, 0.04, 0.02, 0.05, 0.15, 0.07, 0.23, 0.0, 0.05, 0.23, 0.23, 0.08, 0.1, 0.09, 0.01, 0.05, 0.0, 0.0, 0.05, 0.03, 0.01, 0.01, 0.0, 0.01, 0.02, 0.0, 0.0, 0.04, 0.01, 0.0, 0.01, 0.03, 0.01, 0.03, 0.13, 0.01, 0.0, 0.03, 0.22, 0.0, 0.0, 0.0], "other_optical_frequencies_cm-1": [24, 44, 45, 63, 63, 71, 73, 75, 77, 79, 80, 95, 95, 100, 106, 106, 108, 114, 115, 118, 119, 124, 126, 132, 136, 141, 167, 177, 178, 183, 187, 200, 202, 223, 228, 247, 311, 311, 347, 391, 393, 408, 415, 419, 421, 458, 465, 470, 487, 555, 562, 582, 586, 591, 604, 604, 610, 616, 618, 624, 958, 969, 971, 1015, 1020, 1054, 1088, 1089, 1108, 1115, 1122, 1157], "highest_polar_longitudinal_frequency_cm-1": 1164}, "ground_state": {"method": "r²SCAN", "program": "dft", "energy_above_hull_meV_per_atom": 164, "magnetic_order": "none"}, "notes_on_the_results": {"notes": ["Of the 13.2 that the ions add to the mean permittivity, 2.08 comes from the vibration at 46 cm⁻¹ (kinetic energy 87% Sn and 12% O), 1.70 from that at 100 cm⁻¹ (60% O, 22% S and 19% Sn) and 1.12 from that at 95 cm⁻¹ (47% O, 37% Sn and 17% S). The polar vibrations' mean frequency, weighted by what each adds and taken over inverse squares, is 80 cm⁻¹.", "The lowest optical vibration's kinetic energy is 64% Sn, 24% O and 12% S, and the highest one's 54% O and 46% S.", "The remaining notes are on the crystal's structure and ground state.", "Learned potentials relaxed some other structures of this formula and put them higher, and DFT didn't calculate them, so one may still be lower."]}, "run_times": {"this_property": ["r²SCAN DFPT Γ-point phonons, permittivity and Born charges with their ground state (64 atoms, 3×3×3 k-mesh, further k-points of its own for the field's response): 9.2 min on 16 vCPUs (AMD EPYC)."]}}